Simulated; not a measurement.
{"formula": "LaRh2Ga", "space_group": "Pmmn", "property": "relaxed structure and formation energy", "method": {"name": "r²SCAN", "program": "dft", "known_error": "On alloys and other crystals with few anions or none in our tests, it missed measured formation enthalpies by 0.05 eV per atom and volumes by 1.5% on average. Its competing phases and elements may have used any of our builds. Put on one zero, their energies agreed within 0.13 meV per atom in nine of ten, but about one magnetic run in fifty ended in another state."}, "notes": ["A learned potential took the relaxation's first steps, and DFT finished it. No distortion of lower symmetry was looked for, except any that an order of spins or orbitals brings, so the crystal may be unstable against one.", "The hull is built from a list of measured and predicted phases of these elements, in the same method. Most of those were relaxed by a learned potential and then loosely by DFT, which in a few left the potential's cell as it was.", "In our tests the cohesive energies of 22 transition metals missed by 0.4 eV per atom on average, and a compound carries its elements' errors in proportion.", "The states at the Fermi level are averaged over about 0.1 eV.", "The formation energy is relative to double hcp La, fcc Rh and α-Ga.", "Our list of phases has no other structure of this formula, so none was compared."], "structure": {"origin_choice": 2, "cell": {"a": 4.216, "b": 6.152, "c": 5.99}, "sites": [["La", "2a", 0.25, 0.25, 0.1407], ["Rh", "4e", 0.25, 0.0245, 0.6584], ["Ga", "2b", 0.25, 0.75, 0.3409]], "relaxed_in": "r²SCAN", "before_relaxation": {"source": "a calculated one from the Alexandria database", "space_group": "Pmmn", "origin_choice": 2, "cell": {"a": 4.274, "b": 6.23, "c": 5.913}, "sites": [["La", "2a", 0.25, 0.25, 0.1448], ["Rh", "4e", 0.25, 0.0247, 0.661], ["Ga", "2b", 0.25, 0.75, 0.3355]]}}, "values": {"formation_energy_eV_per_atom": -0.791, "energy_above_hull_meV_per_atom": 77, "cohesive_energy_eV_per_atom": 5.2, "band_gap_eV": 0.0, "states_at_fermi_level_per_eV_per_atom": 0.36, "unenhanced_sommerfeld_coefficient_mJ_per_K2_per_mol_of_atoms": 0.84, "density_g_per_cm3": 8.86, "volume_Å3_per_atom": 19.42, "magnetic_order": "none", "dimensions_of_bonding": 3, "is_polar": false, "nearest_neighbours_Å": {"Rh–Ga": 2.52, "La–Rh": 2.96}, "neighbours": {"La": "8 Rh (4 at 2.96, 2 at 3.20 and 2 at 3.40 Å) and 4 Ga (2 at 3.30 and 2 at 3.57 Å)", "Rh": "3 Ga (2 at 2.52 and 1 at 2.54 Å), 3 Rh (1 at 2.77 and 2 at 2.85 Å) and 4 La (2 at 2.96, 1 at 3.20 and 1 at 3.40 Å) [1 more Rh at 3.38 Å]", "Ga": "6 Rh (4 at 2.52 and 2 at 2.54 Å) and 4 La (2 at 3.30 and 2 at 3.57 Å)"}, "lowest_mixture_of_other_formulas": [{"formula": "La2Rh3Ga", "space_group": "R-3m", "share_of_atoms": 0.5, "formation_energy_eV_per_atom": -0.864, "structure_is_from": "Alexandria"}, {"formula": "LaRh3Ga2", "space_group": "P6/mmm", "share_of_atoms": 0.5, "formation_energy_eV_per_atom": -0.872, "structure_is_from": "the Materials Project"}], "energy_above_that_mixture_meV_per_atom": 77}, "notes_on_the_results": {"notes": ["No lower state came from starting with parallel spins."]}, "run_times": {"relaxation_and_ground_state": ["The learned potential PET-MAD, first guess at the structure, which DFT may not use (8 atoms): 15 s on 4 vCPUs (AMD EPYC).", "r²SCAN single point, 5 runs (8 atoms): from 9 s (192 k-points, light settings) to 20 s (560 k-points) on 4 vCPUs (AMD EPYC), summing to 76 s.", "r²SCAN relaxation (8 atoms, 250 k-points, 7 steps): 12 s on 16 vCPUs (AMD EPYC).", "r²SCAN single point with band energies (8 atoms, 280 k-points, bands at 256 k-points): 7 s on 16 vCPUs (AMD EPYC).", "Together these used 11 vCPU-minutes."]}}